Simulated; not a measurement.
{"formula": "YbRhGe", "space_group": "Pnma", "property": "Bader charges", "method": {"name": "r²SCAN, with Bader's analysis of the density", "program": "our DFT code", "known_error": "In our tests on over 100 crystals, our DFT code's and VASP's mean charges of an element differed by 0.01 e in the median, and by about 0.3 e at most, in perchlorates, where our DFT code's match a calculation with all the electrons."}, "notes": ["A Bader charge is not an oxidation state: in a salt it's usually smaller, and in an alloy it also counts how the atoms share the space.", "Our own script averages the atoms' charges, and gives any maximum of the density on a bond between two like atoms of a non-metal or metalloid to those atoms.", "Electrons between the atoms, as in an electride, count as an atom's unless the density has a maximum there.", "The values leave out spin–orbit coupling.", "The remaining notes are on the crystal's structure and ground state.", "r²SCAN binds trivalent Yb too weakly, by about 0.6 eV for each Yb atom beyond its usual error, and divalent YbCl₂ by 0.4, in our tests against measurement. It also puts Yb's filled 4f levels too high, which narrows the gap of a compound of divalent Yb or closes it."], "caution": "The crystal's structure or ground state is in some doubt; see the notes after the results.", "structure": {"cell": {"a": 7.027, "b": 4.304, "c": 7.299}, "sites": [["Yb", "4c", -0.0002, 0.25, 0.1876], ["Rh", "4c", 0.3485, 0.25, 0.9327], ["Ge", "4c", 0.204, 0.25, 0.6071]], "relaxed_in": "r²SCAN", "starting_structure": "a calculated one from the Materials Project"}, "values": {"mean_charges_e": {"Yb": 1.4, "Rh": -0.99, "Ge": -0.41}, "mean_basin_volumes_Å3": {"Yb": 15.4, "Rh": 21.0, "Ge": 18.7}}, "ground_state": {"method": "r²SCAN", "program": "our DFT code", "energy_above_hull_meV_per_atom": 0, "magnetic_order": "none"}, "notes_on_the_results": {"notes": ["The remaining notes are on the crystal's structure and ground state.", "Spin–orbit coupling takes the ground state's density of states at the Fermi level from 1.06 to 2.87 per eV per atom. So large a change may come from a sharp peak, and is then unreliable."]}, "run_times": {"this_property": ["Our DFT code, r²SCAN single point with Bader charges (12 atoms, 384 k-points): 88 s on 4 vCPUs (AMD EPYC)."]}}